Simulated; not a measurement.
{"formula": "Cu2MgSnS4", "space_group": "I-42m", "property": "effective masses", "method": {"name": "r²SCAN without spin–orbit coupling or phonons, as the bare bands' conductivity masses, averaged over each edge's carriers at 300 K", "program": "The DFT code and BoltzTraP2 26.3.1"}, "notes": ["A carrier's mass is the harmonic mean over directions.", "The distance to the next band is the least at one k-point, among the states within 0.1 eV of the edge.", "Spin–orbit coupling splits a degenerate valence top, and can make the holes' density-of-states mass lighter.", "The remaining notes are on the crystal's structure and ground state.", "r²SCAN puts Cu's and Ag's filled d levels too high, so such a compound's gap is typically 0.6 to 1.1 eV too narrow, and can close."], "caution": "Some of these results are doubtful; see the notes after them.", "values": {"electron_mass_mₑ": 0.2, "electron_masses_by_direction_mₑ": {"in the ab plane": 0.2, "along c": 0.19}, "electron_density_of_states_mass_mₑ": 0.18, "effective_density_of_conduction_states_at_300_K_per_cm3": 1.9e+18, "conduction_bottom_at": "Γ", "distance_to_the_next_conduction_band_eV": 1.52, "hole_mass_mₑ": 0.97, "hole_masses_by_direction_mₑ": {"in the ab plane": 0.85, "along c": 1.4}, "hole_density_of_states_mass_mₑ": 2.0, "effective_density_of_valence_states_at_300_K_per_cm3": 7.1e+19, "valence_top_at": "Γ", "distance_to_the_next_valence_band_eV": 0.0}, "structure": {"cell": {"a": 5.523, "c": 10.811}, "sites": [["Cu", "4d", 0, 0.5, 0.25], ["Mg", "2a", 0, 0, 0], ["Sn", "2b", 0, 0, 0.5], ["S", "8i", 0.2484, 0.2484, 0.3641]], "relaxed_in": "r²SCAN", "starting_structure": "a calculated one, made by putting other elements into a structure from the Materials Project or the Crystallography Open Database and relaxing it with the learned potential PET-OMat"}, "ground_state": {"method": "r²SCAN", "program": "dft", "energy_above_hull_meV_per_atom": 19, "magnetic_order": "none"}, "notes_on_the_results": {"notes": ["Two bands meet at the valence top.", "The gap of these bands, 0.62 eV, is well under HSE06's with spin–orbit coupling, 1.47, so a light band's mass is probably too light."], "on_the_method": {"known_error": "These bands' gap is far from HSE06's, which our tests don't cover, and a light band's mass can then be off by a factor of two or more."}}, "run_times": {"this_property": ["r²SCAN single point with band energies, 2 runs (8 atoms, 147 k-points): 10 s (bands at 46 k-points) and 12 s (bands at 72 k-points) on 4 vCPUs (AMD EPYC).", "r²SCAN single point with band energies, 4 runs (8 atoms, 147 k-points): from 9 s (bands at 183 k-points) to 29 s (bands at 320 k-points) on 16 vCPUs (AMD EPYC), summing to 60 s.", "BoltzTraP2, band interpolation and Boltzmann transport (8 atoms, 4 bands, 530 irreducible k-points): 19 s on 4 vCPUs (Intel Xeon).", "Together these used 19 vCPU-minutes."]}}